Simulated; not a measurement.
{"material": "amorphous SiO₂/largely crystalline HfO₂ with an oxide layer of 50% Ba and 50% Mg", "family": "dipole layers between amorphous silica and largely crystalline hafnia", "design": {"dopant": "Ba", "codopant": "Mg", "share": 50}, "added_cations_1e14_per_cm2": {"Ba": 3.63, "Mg": 3.63}, "method": "Learned potentials made this structure. NEP89 quenched the two films, and PET-MAD relaxed them, and then, with every mass set to 25 u, melted the middle of the stack at 5000 K, held it at 3200 K for 4.5 ps, cooled it to 1400 K in 9 ps and then to 100 K, and relaxed it. r²SCAN at 500 eV (PAW, Γ point, dipole correction) then relaxed it for up to 12 steps, towards 0.12 eV/Å. Atoms tagged 0 stayed where the potentials put them, and those tagged 2 moved as one body. The undoped stacks' and crystalline oxides' values were calculated beforehand in the DFT code, with the same PAW files. A threshold shift is the vacuum step of a blank, which is the same stack with a layer of HfO₂, less this stack's.", "check_against_measurements": "This method missed its check: for six elements, differences between mean shifts were 0.32 V off, where 0.25 was allowed and predicting no change gives 0.44. That supports a large change's direction, and not its size. The other quantities are unchecked. No measured shift was compared for Ba.", "limits": "There is no silicon channel, gate metal or fixed charge, and the layer was put at the interface by hand. The potentials have no explicit long-range electrostatics. PET-MAD's energies favour large dipoles more than r²SCAN's do, so it probably exaggerates differences between layers. The slab's free faces can set its gap. The melt's height is fixed by an assumed volume for each oxide, which the added thickness mostly repeats.", "note": "This is one small glass. Its step scatters from glass to glass by 0.6 to 1.2 V, depending on the layer, so only the mean of many is a prediction. A state's shares are as the DFT code divides it among the atoms, and another division would give other shares.", "zero_of_the_shifts": "The blank only adds HfO₂ to HfO₂, which should shift nothing, yet its vacuum step lies 0.26 ± 0.05 V from that of the stack with no layer, for an unknown cause. So the zero of these shifts is unsure by about that much, and those from the blank were mostly more negative than the measured ones.", "threshold_shift_of_all_cells_V": {"mean": -0.983, "standard_error": 0.074, "cells": 128, "mean_from_the_stack_with_no_layer": -0.718}, "r2SCAN": {"vacuum_step_hafnia_less_silica_eV": -0.539, "slab_gap_eV": 4.399, "highest_filled_state_shares": {"Si": 0.0, "O": 0.95, "Hf": 0.05, "Ba": 0.0, "Mg": 0.0}, "lowest_empty_state_shares": {"Si": 0.03, "O": 0.5, "Hf": 0.41, "Ba": 0.04, "Mg": 0.03}, "threshold_shift_V": -0.834, "largest_force_left_eV_per_angstrom": 0.275, "dopants": {"Ba": {"effective_coordination_number": 5.29, "oxygen_bond_angstrom": 2.717, "share_of_its_oxygens_on_Si": 0.44, "share_of_its_oxygens_on_Hf": 0.61}, "Mg": {"effective_coordination_number": 4.16, "oxygen_bond_angstrom": 2.022, "share_of_its_oxygens_on_Si": 0.71, "share_of_its_oxygens_on_Hf": 0.53}}, "Si_O_Si_bridges": 40, "oxygens_on_one_Si": 17, "O_O_bonds": 0}, "structure_from_the_learned_potentials": {"cell_angstrom": [10.5, 10.5, 29.0], "elements": "Si Si Si O Si O Si O O O O Si Si Si Si O O Si O Si Si O O Si O Si O O Si O O Si O Si O Si Si O Si Si Si O O O O O O O O Si O O O O Si O O O O O O O O O O O O O O O O O O Hf Hf O O O O O O O O O Hf O O O O O O O O Hf O O O Hf O Hf O O Hf O Hf Hf Hf O O O Hf O O Hf Hf O O Hf O O Hf Hf O O O Hf Hf O O Hf Hf O Hf O O O O Hf Hf O O Hf O O O Ba O O Ba Mg Mg O O Mg O O Ba Mg O Ba", "tags": "1011110001110111010111011010011010000100011100000101010010010000010101112111121121112221222121112212112211222222221122221121211112112121121212211111111111111111", "positions_angstrom": [[2.805, 1.262, 16.185], [4.583, 10.281, 6.276], [4.552, 5.915, 10.724], [7.692, 10.146, 11.874], [6.594, 8.763, 17.946], [7.905, 3.781, 10.277], [7.96, 3.932, 8.662], [3.571, 0.845, 5.518], [2.392, 4.998, 7.78], [2.928, 10.327, 15.486], [5.698, 6.733, 9.852], [8.7, 6.337, 13.291], [2.43, 1.911, 6.035], [2.723, 0.99, 11.467], [5.014, 2.753, 10.673], [2.911, 0.624, 9.897], [4.439, 0.126, 7.879], [0.914, 3.14, 12.364], [9.932, 1.533, 7.534], [8.565, 3.796, 11.728], [7.757, 1.162, 11.259], [0.71, 3.009, 13.949], [4.771, 2.489, 9.057], [8.785, 8.891, 12.168], [5.072, 4.356, 10.857], [3.667, 1.329, 8.681], [3.178, 6.142, 9.871], [2.744, 3.464, 5.607], [8.448, 7.494, 6.833], [5.3, 5.619, 15.947], [2.959, 10.192, 12.332], [3.612, 7.319, 6.563], [10.166, 3.796, 11.499], [7.721, 10.218, 6.095], [0.664, 5.128, 5.914], [2.115, 6.365, 8.612], [6.062, 6.389, 8.302], [6.239, 1.679, 11.004], [2.249, 4.91, 6.155], [8.604, 1.15, 8.388], [9.87, 1.815, 5.931], [1.279, 1.694, 11.705], [9.628, 8.618, 10.76], [9.123, 6.088, 10.388], [9.361, 3.34, 5.593], [0.924, 1.578, 5.466], [7.606, 2.42, 8.203], [9.434, 7.773, 8.111], [8.337, 8.736, 5.792], [9.734, 7.337, 9.667], [4.711, 6.505, 7.441], [3.868, 2.165, 11.676], [7.852, 10.403, 7.707], [5.64, 7.28, 17.968], [9.651, 4.77, 6.337], [9.295, 4.494, 7.909], [0.835, 6.759, 9.558], [6.132, 10.405, 5.749], [3.072, 6.178, 5.507], [1.244, 1.636, 16.518], [4.128, 8.732, 5.977], [7.008, 7.414, 7.527], [8.808, 6.131, 6.003], [6.715, 4.896, 8.291], [2.352, 7.602, 7.573], [9.498, 9.298, 13.557], [8.712, 0.802, 5.351], [7.841, 7.587, 12.551], [2.51, 1.845, 7.662], [8.76, 0.991, 9.989], [4.452, 6.625, 12.181], [8.321, 2.263, 12.341], [8.731, 1.704, 23.575], [0.703, 8.845, 18.029], [5.85, 1.323, 17.866], [6.269, 1.649, 15.96], [4.397, 8.059, 14.734], [8.701, 3.454, 21.621], [10.308, 7.034, 18.122], [3.045, 5.383, 18.381], [1.046, 8.69, 23.649], [4.525, 8.7, 20.075], [7.826, 5.428, 18.443], [1.97, 3.05, 19.062], [4.855, 5.192, 22.105], [8.734, 8.696, 23.585], [8.698, 10.443, 21.629], [0.314, 8.69, 16.119], [5.975, 3.445, 21.809], [3.485, 1.696, 23.587], [8.704, 6.954, 21.62], [3.617, 1.108, 17.628], [0.731, 6.948, 21.82], [3.825, 3.642, 19.283], [9.798, 1.719, 20.009], [9.804, 5.147, 20.053], [3.486, 8.687, 23.575], [7.445, 6.945, 23.201], [9.793, 3.16, 17.819], [10.111, 5.2, 22.106], [5.111, 3.329, 17.732], [1.655, 10.482, 19.165], [7.439, 3.45, 23.201], [3.452, 6.926, 21.627], [4.084, 6.885, 19.187], [3.592, 10.333, 19.396], [10.111, 8.695, 22.118], [3.445, 10.449, 21.63], [3.446, 3.436, 21.621], [3.484, 5.183, 23.581], [10.112, 1.698, 22.113], [1.044, 1.698, 23.644], [1.042, 5.198, 23.639], [7.442, 10.447, 23.209], [4.297, 6.129, 14.223], [8.403, 6.541, 14.899], [0.723, 3.448, 21.823], [2.196, 10.443, 23.219], [6.296, 8.693, 23.633], [0.724, 10.445, 21.835], [8.637, 3.551, 19.373], [5.449, 3.488, 15.664], [6.29, 5.196, 23.631], [2.744, 8.301, 18.063], [8.732, 5.204, 23.572], [8.913, 6.908, 19.502], [8.611, 10.459, 19.459], [2.515, 5.662, 14.713], [5.155, 9.725, 17.789], [2.194, 6.939, 23.212], [7.121, 6.008, 16.591], [9.92, 0.034, 17.956], [4.854, 1.697, 22.111], [9.942, 8.796, 19.939], [6.292, 1.702, 23.634], [7.345, 2.009, 19.134], [4.628, 1.577, 19.868], [4.862, 8.691, 22.108], [0.707, 1.706, 18.461], [5.97, 10.446, 21.825], [7.343, 10.349, 17.889], [2.195, 3.444, 23.21], [5.977, 6.942, 21.81], [4.9, 5.211, 20.04], [3.446, 2.564, 15.438], [5.237, 9.212, 12.614], [8.093, 4.873, 12.823], [4.77, 4.15, 13.888], [9.09, 2.128, 15.415], [2.742, 3.76, 13.992], [9.038, 8.407, 15.4], [1.986, 4.32, 12.119], [7.463, 8.48, 19.357], [0.523, 5.629, 11.384], [7.501, 8.135, 16.67], [7.4, 4.134, 15.885], [1.08, 5.108, 16.896], [3.907, 8.923, 16.428], [10.263, 6.503, 12.974], [1.552, 8.638, 13.9]]}, "structure_after_r2SCAN": {"cell_angstrom": [10.5, 10.5, 29.0], "elements": "Si Si Si O Si O Si O O O O Si Si Si Si O O Si O Si Si O O Si O Si O O Si O O Si O Si O Si Si O Si Si Si O O O O O O O O Si O O O O Si O O O O O O O O O O O O O O O O O O Hf Hf O O O O O O O O O Hf O O O O O O O O Hf O O O Hf O Hf O O Hf O Hf Hf Hf O O O Hf O O Hf Hf O O Hf O O Hf Hf O O O Hf Hf O O Hf Hf O Hf O O O O Hf Hf O O Hf O O O Ba O O Ba Mg Mg O O Mg O O Ba Mg O Ba", "tags": "1011110001110111010111011010011010000100011100000101010010010000010101112111121121112221222121112212112211222222221122221121211112112121121212211111111111111111", "positions_angstrom": [[3.29, 1.256, 15.942], [4.583, 10.281, 6.276], [4.566, 5.934, 10.678], [7.826, 10.198, 11.95], [7.047, 8.746, 17.694], [8.006, 3.761, 10.27], [7.96, 3.932, 8.662], [3.571, 0.845, 5.518], [2.392, 4.998, 7.78], [3.48, 10.291, 15.315], [5.694, 6.751, 9.822], [9.056, 6.335, 13.201], [2.43, 1.911, 6.035], [2.862, 0.992, 11.508], [5.099, 2.776, 10.65], [2.911, 0.681, 9.921], [4.439, 0.126, 7.879], [1.088, 3.182, 12.368], [9.932, 1.533, 7.534], [8.746, 3.815, 11.681], [7.874, 1.181, 11.262], [0.919, 3.198, 13.953], [4.771, 2.489, 9.057], [8.927, 8.934, 12.165], [5.109, 4.377, 10.775], [3.667, 1.329, 8.681], [3.144, 6.127, 9.877], [2.744, 3.464, 5.607], [8.448, 7.494, 6.833], [5.809, 5.595, 15.747], [3.213, 10.224, 12.36], [3.612, 7.319, 6.563], [10.349, 3.779, 11.428], [7.721, 10.218, 6.095], [0.664, 5.128, 5.914], [2.115, 6.365, 8.612], [6.062, 6.389, 8.302], [6.37, 1.752, 10.999], [2.249, 4.91, 6.155], [8.604, 1.15, 8.388], [9.87, 1.815, 5.931], [1.428, 1.678, 11.838], [9.675, 8.644, 10.711], [9.098, 6.081, 10.339], [9.361, 3.34, 5.593], [0.924, 1.578, 5.466], [7.606, 2.42, 8.203], [9.434, 7.773, 8.111], [8.337, 8.736, 5.792], [9.725, 7.339, 9.665], [4.711, 6.505, 7.441], [4.014, 2.172, 11.73], [7.852, 10.403, 7.707], [6.121, 7.266, 17.764], [9.651, 4.77, 6.337], [9.295, 4.494, 7.909], [0.826, 6.75, 9.52], [6.132, 10.405, 5.749], [3.072, 6.178, 5.507], [1.729, 1.585, 16.242], [4.128, 8.732, 5.977], [7.008, 7.414, 7.527], [8.808, 6.131, 6.003], [6.715, 4.896, 8.291], [2.352, 7.602, 7.573], [9.812, 9.332, 13.46], [8.712, 0.802, 5.351], [8.11, 7.58, 12.626], [2.51, 1.845, 7.662], [8.832, 0.977, 9.971], [4.409, 6.609, 12.106], [8.486, 2.288, 12.318], [9.29, 1.686, 23.281], [1.179, 8.818, 17.785], [6.312, 1.31, 17.595], [6.596, 1.54, 15.598], [4.891, 8.1, 14.654], [9.26, 3.437, 21.326], [10.71, 7.03, 17.768], [3.526, 5.358, 18.161], [1.605, 8.672, 23.354], [5.068, 8.695, 19.797], [8.302, 5.379, 18.245], [2.46, 3.016, 18.805], [5.414, 5.175, 21.81], [9.293, 8.679, 23.29], [9.257, 10.426, 21.334], [0.906, 8.663, 15.856], [6.534, 3.428, 21.514], [4.044, 1.679, 23.292], [9.262, 6.937, 21.325], [4.08, 1.144, 17.394], [1.29, 6.931, 21.525], [4.313, 3.632, 19.003], [10.316, 1.687, 19.723], [10.356, 5.142, 19.749], [4.045, 8.67, 23.281], [8.004, 6.928, 22.907], [10.299, 3.125, 17.545], [10.67, 5.183, 21.812], [5.571, 3.3, 17.434], [2.147, 10.461, 18.887], [7.998, 3.432, 22.907], [4.011, 6.908, 21.332], [4.561, 6.843, 19.01], [4.086, 10.318, 19.153], [10.67, 8.678, 21.823], [4.004, 10.432, 21.336], [4.005, 3.419, 21.327], [4.043, 5.166, 23.287], [10.67, 1.68, 21.819], [1.603, 1.681, 23.349], [1.6, 5.181, 23.344], [8.001, 10.43, 22.915], [4.758, 6.22, 14.066], [8.984, 6.46, 14.838], [1.282, 3.43, 21.528], [2.754, 10.426, 22.924], [6.854, 8.676, 23.338], [1.283, 10.428, 21.541], [9.156, 3.539, 19.102], [5.934, 3.507, 15.387], [6.849, 5.179, 23.336], [3.193, 8.252, 17.921], [9.29, 5.187, 23.277], [9.408, 6.886, 19.227], [9.091, 10.456, 19.162], [2.995, 5.662, 14.552], [5.602, 9.719, 17.538], [2.753, 6.922, 22.917], [7.612, 5.962, 16.397], [10.385, 0.003, 17.655], [5.413, 1.68, 21.816], [10.462, 8.762, 19.648], [6.851, 1.685, 23.34], [7.868, 1.998, 18.809], [5.184, 1.546, 19.577], [5.421, 8.674, 21.814], [1.213, 1.678, 18.19], [6.529, 10.429, 21.53], [7.795, 10.339, 17.6], [2.754, 3.426, 22.915], [6.536, 6.925, 21.516], [5.444, 5.173, 19.755], [3.924, 2.488, 15.074], [5.479, 10.385, 13.601], [8.36, 4.902, 12.793], [5.243, 4.217, 13.647], [9.526, 1.96, 15.248], [3.244, 3.806, 13.66], [9.561, 8.38, 15.285], [2.199, 4.281, 11.977], [7.974, 8.496, 19.082], [0.797, 5.569, 11.213], [7.93, 8.126, 16.41], [7.866, 4.049, 15.71], [1.507, 5.048, 16.613], [4.263, 8.796, 16.33], [10.59, 6.504, 12.756], [1.945, 8.406, 13.542]]}, "run_times": ["melt and quench of 2 cells with the learned potential PET-MAD, 64 runs (160 atoms): 2,010 to 4,848 s each on 4 vCPUs (AMD EPYC, Intel Xeon).", "r²SCAN relaxation, 128 runs (160 atoms): 110 to 1,041 s each on 16 vCPUs (AMD EPYC, Intel Xeon).", "HSE06 single point, 4 runs (160 atoms): 398 to 559 s each on 16 vCPUs (AMD EPYC)."]}